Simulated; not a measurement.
{"material": "amorphous Zr₄₈Al₃₁Hf₂₁ oxide", "nominal_atomic_percent": {"Al": 10.9, "Hf": 7.38, "O": 64.85, "Zr": 16.87}, "how_its_cells_were_made": "The learned potential PET-MAD-S 1.6 cooled 6 melts of about 100 atoms (starting temperature 3300 to 4400 K) at 74 to 98 K/ps, with its pressure corrected to DFT's, to 45% of their starting temperature, and then to 300 K in a few ps. VASP, in r²SCAN+rVV10 without spin, then relaxed each glass's atoms and volume at 0 K. Springs kept the hot anions from pairing. So fast a quench leaves more disorder than a real glass has, and the composition may really crystallise or unmix.", "cell": "Number 3 of 6. One cell's values scatter about the glass's.", "atoms_in_the_cell": {"Al": 10, "Hf": 8, "O": 63, "Zr": 16}, "structure": {"method": "A learned potential's quench, last relaxed in r²SCAN+rVV10 by our DFT code.", "cubic_cell_side_angstrom": 10.587, "positions_angstrom": {"Al": [[4.2, 0.1, 9.82], [3.88, 3.08, 10.31], [2.74, 6.55, 10.02], [10.52, 6.98, 8.2], [8.84, 6.23, 10.41], [9.38, 8.86, 0.26], [8.03, 5.91, 7.51], [2.75, 8.41, 4.49], [6.97, 1.7, 3.58], [3.58, 0.67, 5.73]], "Hf": [[8.76, 0.86, 5.86], [5.53, 4.61, 3.47], [6.24, 0.04, 1.1], [5.39, 5.61, 9.48], [4.78, 6.63, 6.53], [5.99, 3.36, 6.45], [7.83, 6.88, 2.76], [6.22, 9.15, 4.53]], "O": [[7.51, 1.71, 1.82], [8.29, 2.52, 10.05], [5.85, 6.41, 2.65], [5.39, 0.83, 2.85], [10.11, 3.03, 1.62], [6.06, 0.33, 9.61], [4.75, 1.79, 6.82], [6.5, 6.51, 8.08], [6.35, 8.94, 2.35], [4.4, 1.48, 0.43], [9.13, 5.28, 8.84], [7.43, 0.24, 4.41], [4.41, 8.13, 3.95], [2.31, 0.28, 6.99], [8.51, 2.49, 4.38], [7.2, 5.45, 10.58], [1.89, 5.97, 0.92], [0.31, 3.04, 9.46], [0.44, 2.58, 4.35], [10.03, 1.67, 7.37], [10.25, 10.21, 5.19], [5.06, 10.27, 5.7], [2.96, 1.9, 4.5], [5.36, 3.39, 1.83], [4.46, 6.78, 0.26], [2.56, 3.11, 1.05], [10.01, 5.53, 1.0], [1.0, 4.8, 3.28], [2.38, 0.2, 9.65], [2.53, 10.11, 4.61], [5.59, 3.6, 9.91], [4.38, 9.73, 8.29], [4.37, 9.58, 0.67], [1.62, 3.21, 6.77], [10.52, 10.37, 10.4], [3.03, 2.64, 8.79], [3.35, 4.8, 9.84], [2.5, 8.2, 2.28], [9.54, 6.16, 3.61], [6.19, 7.83, 5.96], [1.07, 7.68, 4.36], [7.83, 4.28, 6.94], [2.14, 8.24, 9.88], [10.23, 0.39, 2.5], [7.37, 1.92, 7.22], [9.56, 7.67, 9.51], [4.81, 4.6, 7.62], [3.62, 4.08, 3.44], [2.25, 0.6, 2.13], [8.31, 7.54, 1.01], [7.8, 9.99, 6.84], [7.65, 4.57, 2.66], [1.27, 5.88, 8.74], [3.75, 6.8, 8.37], [0.11, 8.43, 1.41], [5.73, 5.21, 5.36], [8.14, 10.12, 0.58], [5.95, 2.84, 4.49], [2.94, 5.32, 5.92], [9.35, 6.77, 6.76], [8.19, 8.21, 4.25], [0.64, 8.33, 7.23], [3.23, 8.0, 6.19]], "Zr": [[7.04, 3.57, 0.76], [9.97, 8.16, 5.36], [6.08, 0.18, 7.53], [9.43, 1.14, 0.89], [2.68, 4.57, 7.83], [9.62, 3.93, 3.37], [1.03, 0.69, 3.89], [3.77, 2.04, 2.45], [4.55, 7.94, 1.9], [1.72, 9.66, 0.78], [0.93, 4.16, 0.49], [2.1, 3.85, 4.76], [0.78, 6.77, 2.4], [1.43, 1.58, 8.25], [8.99, 3.13, 8.32], [2.58, 8.86, 7.9]]}}, "density": {"method": "The volume that VASP's r²SCAN+rVV10 gave after the learned potential's quench.", "known_error": "It was 4% from the measured density (root mean square) in 45 oxide glasses and dense films.", "g_per_cm3": 5.83}, "thermal_conductivity": {"method": "Calculated by the harmonic theory of Allen and Feldman, in r²SCAN+rVV10 without spin, by our plane-wave PAW DFT code. That relaxed the cell's atoms again at its volume, to 0.003 eV/Å, and found its force constants by perturbation theory, at 500 eV and Γ. They were interpolated to 4×4×4 wavevectors, with the long-ranged forces of the Born charges. A mode's diffusivity sums its couplings to the others by the heat flux, and we gave that sum's delta function a Gaussian's standard deviation of 1.3 meV, which is four spacings of the lower half of the modes. The modes have Bose–Einstein statistics, and the structure is frozen at every temperature. Anharmonicity, the long free paths of sound waves, any electrons' heat and a film's interfaces are left out.", "known_error": "It usually reads low, and it failed its check on films. For about 55 bulk oxide glasses at room temperature, it gave a median 0.8 of the measured value, and 0.65 to 1.1 for eight in ten. About a quarter of those were measured as diffusivities, which we multiplied by our own heat capacities. For 19 oxide and nitride films the median was 0.8 too, but that range was 0.5 to 1.6, and it predicted the changes between one laboratory's films no better than assuming none. In–Zn and In–Ga–Zn oxides read 0.45 to 0.75, and no oxide of Hf or Zr could be checked. Other temperatures are nearly unchecked, and the cold values can be much lower still, as Si₃N₄'s was at 100 K.", "cautions": ["Some of these results are doubtful; see the notes after them."], "at_300_k_w_per_m_k": 0.914, "along_x_y_and_z_at_300_k_w_per_m_k": [0.926, 0.945, 0.872], "by_temperature_w_per_m_k": {"100 K": 0.422, "150 K": 0.603, "200 K": 0.74, "250 K": 0.841, "300 K": 0.914, "400 K": 1.01, "500 K": 1.06, "600 K": 1.09}, "notes_on_the_results": {"cautions": ["In this cell, some interpolated modes away from Γ are imaginary, and are left out."]}}, "dielectric_response": {"method": "Perturbation theory in r²SCAN+rVV10 by our DFT code, on a shifted 2×2×2 mesh, with the ions' part from the harmonic modes at Γ. One soft mode can dominate that part in a cell.", "known_error": "These weren't themselves checked against measurements. In 356 oxide cells both constants were a median 2% above those of a method in VASP, whose static constant erred by about 25% against measured oxides. That one was 1.6 to 1.8 times too high for five of nine films with much La or Zr, and only 0.4 to 0.6 of the four highest measured constants, those of Nb₂O₅, SrTa₂O₆, LaLuO₃ and a bismuth borate.", "electronic_dielectric_constant": 4.06, "static_dielectric_constant": 17.5, "mean_born_charges_e": {"Al": 3.03, "Hf": 4.81, "O": -2.35, "Zr": 4.94}}, "run_times": ["r²SCAN+rVV10 relaxation, perturbation theory with a field and Allen–Feldman sums in our DFT code (97 atoms): 521 s on 16 vCPUs (AMD EPYC)."]}